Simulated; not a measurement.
{"molecule": "NbCl5(PMe3)", "what": "The cross section and rate for the ionisation of pentachloro(trimethylphosphine)niobium by electrons, with its polarisability, in the gas", "formula": "C3H9Cl5NbP", "ligands": {"PMe3": "trimethylphosphine"}, "about": "Each species is calculated as one molecule in vacuum, in its lowest form found. Molecules are chosen to fill series, and some have never been made.", "series": ["The ions of MCl5(PMe3), in the gas", "The ions of NbCl5L (L neutral), in the gas"], "method": {"structure": "The lowest form found of the neutral, a singlet, from starts that the learned potential OrbMol-v2 proposed. It was relaxed in ωB97X-D3(BJ), in PySCF.", "cross_section": "The binary-encounter-Bethe (BEB) model of Kim and Rudd (Phys. Rev. A 50, 3954), a formula with no fitted constant, on the binding and kinetic energies of Hartree–Fock orbitals from PySCF 2.15.1. Those are in def2-TZVP. The level with the largest share (95%) of the orbital that ωB97X-D3(BJ)'s ion lacks is moved to ωB97M-V's vertical ionisation energy, as is any that lies above that, and the others keep Hartree–Fock's energies, which are often too deep. The rates depend strongly on those levels, so they're rougher than the peak. It's the total over all the ions that a collision gives, but leaves out excitation followed by autoionisation. Orbitals of like energies are listed together. Atoms beyond Ne have that basis uncontracted, and SBKJC core potentials, after Huo and Kim (Chem. Phys. Lett. 319, 576). Ionisation from those cores is left out.", "on_G₀W₀'s_levels": "The same sum, on ωB97X-D3(BJ)'s orbitals in that basis, with their binding energies from PySCF's G₀W₀ (density-fitted, by analytic continuation), and with no level moved. Each estimates a band of the photoelectron spectrum, without spin–orbit coupling, though beyond about 20 eV a real band often breaks up into satellites. Levels that DFT puts deeper than 40 eV only keep DFT's energies, and are marked so. A level's make-up is Löwdin's, in the free atoms' orbitals.", "dipole_and_polarisability": "ωB97M-V without its VV10 term, in PySCF, with all electrons in x2c-TZVPPall and diffuse functions. The polarisability is the electronic part alone, from the dipole in small static fields."}, "checks_against_measurements": ["On 1 measured peak cross section of a transition metal's compound, BEB on Hartree–Fock's levels is off by 0.30 Å² (2.0%), but that is too few to judge. BEB on G₀W₀'s levels is off by 9.7%.", "The rates, and the cross sections away from the peak, aren't checked.", "On 23 measured first photoelectron bands of transition metals' compounds (mostly closed shells), G₀W₀ is off by a mean of 0.25 eV (2.6%) and at most 0.7 eV, which passes the limit of 5% that was set beforehand. Their deeper levels aren't checked.", "On 16 measured polarisabilities (of hydrides, halides, three metallocenes and OsO4), ωB97M-V is off by a mean of 0.31 Å³ (3.6%), which passes the limit of 6% that was set beforehand, as do its trends. It had no case like this one, so this counts as unchecked."], "vertical_ionisation_energy_eV": {"ωB97M-V": 9.59, "PBE0-D3(BJ)": 9.31, "r²SCAN-D4": 9.13, "B2GP-PLYP-D3(BJ)": 9.45}, "Hartree–Fock_orbitals_[binding_eV,kinetic_eV,electrons]": [[10.7, 25.7, 2, "moved to the ionisation energy"], [11.5, 26.1, 2], [12.2, 24.9, 10], [13.6, 25.6, 6], [13.9, 24.1, 4], [14.2, 25.2, 4], [14.7, 21.3, 2], [15.0, 26.8, 2], [15.4, 24.8, 2], [15.5, 27.8, 4], [16.2, 25.6, 4], [17.0, 23.8, 4], [17.6, 22.0, 2], [20.9, 22.3, 2], [26.6, 33.6, 4], [29.1, 22.8, 2], [29.2, 16.3, 8], [30.0, 14.7, 2], [50.5, 45.9, 6], [80.3, 31.4, 2], [306.3, 435.9, 6]], "BEB_cross_section_Å²": {"10 eV": 0.066, "12 eV": 0.46, "15 eV": 3.16, "20 eV": 10.4, "30 eV": 20.4, "50 eV": 28.6, "70 eV": 30.3, "100 eV": 29.3, "200 eV": 22.9, "500 eV": 13.2, "1000 eV": 7.98}, "its_peak": {"eV": 72, "Å²": 30.3}, "BEB_rate_coefficient_for_Maxwellian_electrons_m³_per_s": {"kT = 2 eV": {"value": 4.9e-16, "with_the_methods'_highest_and_lowest_ionisation_energies": [4.9e-16, 5.5e-16]}, "kT = 3 eV": {"value": 4.7e-15, "with_the_methods'_highest_and_lowest_ionisation_energies": [4.7e-15, 5e-15]}, "kT = 5 eV": {"value": 3.5e-14, "with_the_methods'_highest_and_lowest_ionisation_energies": [3.5e-14, 3.6e-14]}, "kT = 10 eV": {"value": 2e-13, "with_the_methods'_highest_and_lowest_ionisation_energies": [2e-13, 2e-13]}}, "on_G₀W₀'s_levels": {"G₀W₀_levels_[binding_eV,kinetic_eV,electrons,make-up]": [[9.8, 26.0, 2, "44% Cl 3p, 32% P 3p"], [10.4, 26.4, 2, "100% Cl 3p"], [11.1, 25.2, 10, "98% Cl 3p"], [12.3, 25.5, 6, "72% Cl 3p"], [12.7, 26.2, 4, "42% Cl 3p, 32% C 2p"], [13.0, 25.6, 4, "51% Cl 3p, 20% Nb 4d"], [13.2, 22.2, 2, "71% Cl 3p, 25% Nb 4d"], [13.4, 27.3, 2, "63% Cl 3p"], [13.7, 25.1, 2, "79% Cl 3p"], [13.7, 29.0, 2, "64% Cl 3p, 27% Nb 4d"], [14.5, 28.1, 2, "58% C 2p, 38% H 1s"], [15.0, 25.9, 4, "56% C 2p, 32% H 1s"], [15.7, 24.0, 4, "56% C 2p, 28% H 1s"], [16.2, 22.1, 2, "52% C 2p, 26% H 1s"], [18.7, 23.3, 2, "35% C 2p, 26% P 3s"], [23.3, 34.5, 4, "52% C 2s, 35% H 1s"], [24.3, 16.2, 6, "92% Cl 3s"], [24.7, 19.2, 4, "57% Cl 3s"], [25.1, 15.7, 2, "58% Cl 3s"], [44.8, 45.6, 6, "98% Nb 4p", "DFT's"], [70.2, 31.4, 2, "97% Nb 4s", "DFT's"], [280.3, 435.5, 6, "99% C 1s", "DFT's"]], "BEB_cross_section_Å²": {"10 eV": 0.0298, "12 eV": 1.1, "15 eV": 5.6, "20 eV": 14.4, "30 eV": 25.9, "50 eV": 34.4, "70 eV": 35.7, "100 eV": 34.0, "200 eV": 26.2, "500 eV": 15.0, "1000 eV": 8.97}, "its_peak": {"eV": 68, "Å²": 35.7}, "BEB_rate_coefficient_for_Maxwellian_electrons_m³_per_s": {"kT = 2 eV": 8.1e-16, "kT = 3 eV": 7.3e-15, "kT = 5 eV": 5e-14, "kT = 10 eV": 2.6e-13}, "agreement": "Its first level, at 9.80 eV, is 2% above ωB97M-V's vertical ionisation energy. Its peak is 18% above that on Hartree–Fock's levels, and its rate at kT = 3 eV is 54% above theirs."}, "in_ωB97M-V": {"dipole_moment_D": 5.76, "mean_polarisability_Å³": 27.5}, "atoms_in_ωB97X-D3(BJ)_Å": "Nb 0.000 0.000 0.000; Cl 1.699 1.498 0.573; Cl 0.860 -1.538 1.512; Cl -1.195 -1.732 -0.962; Cl -0.429 1.247 -1.909; Cl -1.595 0.908 1.353; C 2.666 0.343 -2.638; P 2.026 -0.877 -1.461; C 3.482 -1.351 -0.493; C 1.673 -2.336 -2.475; H 1.903 0.557 -3.397; H 3.574 -0.043 -3.124; H 2.898 1.274 -2.103; H 4.319 -1.590 -1.165; H 3.244 -2.227 0.125; H 3.763 -0.522 0.170; H 2.566 -2.637 -3.043; H 0.852 -2.107 -3.168; H 1.352 -3.161 -1.824", "run_times": ["ωB97X-D3(BJ) relaxations of a neutral species, with its vibrations, and its single points in four functionals and with spin–orbit coupling, and its ions at that structure, its Hartree–Fock orbitals and its dipole in small fields, in PySCF (19 atoms): 2,078 s on 16 vCPUs (AMD EPYC).", "ωB97X-D3(BJ) single points of a neutral and its cation, with the neutral's Hartree–Fock orbitals and G0W0 levels, in PySCF (19 atoms): 286 s on 16 vCPUs (AMD EPYC)."]}